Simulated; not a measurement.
{"formula": "Sc10Ga3Ge3", "space_group": "P-62m", "property": "magnetic moments under pressure", "method": {"name": "r²SCAN, from cells of slightly less and more volume with the shape and atoms relaxed, at 0 K", "program": "dft", "known_error": "In our tests of r²SCAN on three strongly magnetic metals, the net moment's fall with pressure was within 12% of the measured one in two of them, but three times too small in YFe₂, and in 29 crystals whose d ln m/d ln V was 1 or more, another meta-GGA found no magnetic order in half, and typically differed by a factor of two in the rest."}, "caution": "The crystal's structure or ground state is in some doubt; see the notes after the results.", "values": {"log_moment_slope_with_log_volume": 0.56, "hydrostatic_bulk_modulus_GPa": 81.8}, "structure": {"cell": {"a": 7.966, "c": 5.992}, "sites": [["Sc", "3f", 0.2419, 0, 0], ["Sc", "3g", 0.7582, 0, 0.5], ["Sc", "4h", "1/3", "2/3", 0.2465], ["Ga", "3f", 0.6034, 0, 0], ["Ge", "3g", 0.3956, 0, 0.5]], "relaxed_in": "r²SCAN", "starting_structure": "a guess, made by putting other elements into another crystal's structure, and relaxing or resizing it with learned potentials"}, "ground_state": {"method": "r²SCAN", "program": "dft", "energy_above_hull_meV_per_atom": 0, "magnetic_order": "ferromagnetic", "kind_of_order_is_decided_in_this_method": false}, "notes_on_the_results": {"notes": ["With 2% less and more volume (steps of 0.02 in ln V), and the shape and atoms relaxed, in the same magnetic order, the pressure changes by +1.70 and −1.57 GPa, which is a bulk modulus of 81.8 GPa. Each 1% of volume changes a by 0.27% and c by 0.45%.", "The integral of the spin density's size, which is 0.07 μB per atom, changes by −1.05% when squeezed and by +1.19% when stretched, so d ln m/d ln V is 0.56. The net moment changes by +0.028 and −0.035 μB per formula unit.", "The remaining notes are on the crystal's structure and ground state.", "The magnetic order is undecided, since the lowest states are too close to rank with confidence. DFT often gives a metal weak moments that the real one lacks, so this one's may not be real."]}, "run_times": {"this_property": ["r²SCAN relaxation in a fixed cell, 5 runs (16 atoms, 441 k-points, spin-polarised): from 56 s (1 step) to 2.0 min (4 steps) on 16 vCPUs (AMD EPYC), summing to 6.6 min."]}}